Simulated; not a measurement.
{"formula": "HoYN2", "space_group": "R-3m", "property": "band gap", "method": {"name": "HSE06, without phonons or spin–orbit coupling", "program": "our DFT code", "known_error": "In our tests on six semiconductors with 4f electrons in the core, HSE06's gap was narrower than the measured one, mostly an edge of absorption, by 0.35 eV on average and by up to 0.6."}, "notes": ["Real 4f levels can lie within the gap, and absorb light below it.", "Coordinates of k are in the reciprocal axes of the conventional cell.", "The remaining notes are on the crystal's structure and ground state.", "Ho is calculated as trivalent, with its 4f electrons held in the core, so their moment and levels are left out. Its PAW file is pslibrary's, regenerated with an added f projector that was set by agreement with VASP."], "structure": {"cell": {"a": 3.446, "c": 16.885}, "sites": [["Ho", "3a", 0, 0, 0], ["Y", "3b", 0, 0, 0.5], ["N", "6c", 0, 0, 0.2507]], "relaxed_in": "r²SCAN", "starting_structure": "a calculated one from the Alexandria database"}, "values": {"band_gap_eV": 1.0, "gap_type": "indirect", "valence_top_at": "Γ", "conduction_bottom_at": "zone-boundary point k = (0, 0.5, 1)", "least_direct_gap_eV": 1.46, "least_direct_gap_at": "zone-boundary point k = (0, 0.5, 1)"}, "ground_state": {"method": "r²SCAN", "program": "our DFT code", "energy_above_hull_meV_per_atom": 2, "band_gap_eV": 0.5, "magnetic_order_without_4f_moments": "none"}, "run_times": {"this_property": ["Our DFT code, HSE06 single point (4 atoms, 256 k-points): 20 s on 16 vCPUs (Intel Xeon)."]}}